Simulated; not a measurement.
{"step": "Si3H8* → SiH3SiHSiH3* + H*", "covered_by": "Si*, 3 in the cell, or 2.6 a nm²", "face": "NiSi(111)", "about": "Part of a network of reactions for the thermal atomic layer deposition of NiSi on itself. The slab was cut from the crystal at rev-vdW-DF2's lattice (a = 5.156, b = 3.364, c = 5.600 Å), and is 8.2 Å thick, with its lowest 57% of atoms held and Ni and Si outermost. In rev-vdW-DF2 it had the lowest surface energy, by only 1 to 3%, of 39 endings of 9 low-index faces that aren't polar, each in its smallest cell, at chemical potentials midway between those of the film's equilibria with its two neighbouring solids. In rev-vdW-DF2's tests of this slab with Cl, CO and an adatom, a finer k-mesh than the energies' moved an energy of adsorption by up to 0.01 eV (0.8%), a wider cell (where the site was the same) by 0.009 eV (0.7%), and more held layers by 0.03 eV (2.3%), where the percentages are of those energies' mean size.", "method": "Plane-wave PAW DFT in our DFT code. rev-vdW-DF2 made the structures and vibrations, from starts that learned potentials proposed, and r²SCAN+rVV10, optB88-vdW and RPBE are single points on those structures. optB88-vdW is close kin to rev-vdW-DF2, so their agreement shows little. RPBE has no dispersion, so it binds large fragments too weakly, to the slab and to each other. A star marks what is adsorbed. Energies are electronic, with no zero-point energy unless they say so. PET-MAD ran with D3 dispersion. The slab is Ni42Si48, with its lowest 51 atoms held, in a cell of 1.16 nm² by 27.5 Å, with a dipole correction. Its k-mesh is 2×2 shifted for structures and 3×3 shifted for energies, which are extrapolated from a Gaussian smearing of 0.2 eV. Each energy had a search for lower electronic states. rev-vdW-DF2's also tested for a magnet, and the other methods have spin only where it found one. In a bond or a structure the slab's atoms are marked (s) and the layer's (l), and z is from the slab's highest atom under the layer alone. Atoms count as bonded within 1.22 times the sum of their covalent radii plus 0.1 Å, and hollows of different stacking aren't told apart. Wavenumbers are with the slab held still, so by the reduced mass the stretch of a bond to one of its atoms is too low, by up to about half where that atom is much the lighter. The layer is held still too, so the stretch of a heavy atom's bond to one of its light atoms can be several times too low. The layer serves as the surface. Its atoms stay near their places in the lowest arrangement found in which all touch the slab, and none of the slab's moves by over about 1.8 Å. Each energy is taken against that layer alone. Whatever the equation names is added to the whole layer. Whether such a layer would form, or last at a process's temperature, isn't tested here. Each reactant and product is at its lowest found, in a cell of its own with the whole layer. But Si3H8* was sought by landing the free molecule, so a lower form may lie behind a barrier. A path may pass through such a form, and the values still count from the given one.", "the_layer_alone_in_rev-vdW-DF2": {"copies_by_their_bonds": {"Si to 2 Ni and 3 Si": 3}}, "search": "The learned potential PET-MAD began 18 scans and 40 guesses with the bonds half made, and refined the lowest. DFT tried 3 of its lowest paths, and a lower one may exist. Moves between sites are taken to be faster than the step.", "known_errors": ["Against 15 barriers of small molecules on Ru, Rh, Ir and NiAl, derived from measurements (three are those of functionals that match molecular beams, one of them RPBE), the mean absolute error was 0.41 eV (46% of the mean size) in rev-vdW-DF2, 0.50 (55%) in r²SCAN+rVV10, 0.35 (39%) in optB88-vdW and 0.16 (18%) in RPBE. On average rev-vdW-DF2 put the 7 from the gas 0.56 eV (77%) too low, the 5 splittings on the surface 0.29 eV (31%) too low and the 3 recombinations 0.28 eV (22%) too high. In rev-vdW-DF2, 29 differences between them of over 0.2 eV (0.87 on average) were 58% off, and 86% had the right sign. So rev-vdW-DF2 missed our pass mark (0.2 eV and 25%, with differences under 50% off and 85% right in sign). RPBE met it. Trends between faces are barely tested. No measured case had a halogen, a precursor or a large ligand, or was on Mo or a silicide.", "That check is of clean faces. Among spectators only two values were checked, water's binding among O on Ru and CO's barrier to burning among O on Rh (with 0.44 of a layer, against the measured 0.5), and the mean absolute error was 0.18 eV (20% of the mean size) in rev-vdW-DF2, 0.33 (37%) in r²SCAN+rVV10, 0.18 (21%) in optB88-vdW and 0.27 (30%) in RPBE. These are too few for a pass.", "A lower arrangement may exist. A fragment that is no step's reactant has seldom had such a start.", "Of 161 random states and tops on covered faces, a search twice as long from another seed found one lower by over 0.1 eV for 29 (18%), by 1.12 eV at most, and only a higher one for 25. It found one for 1 of the 2 that had none.", "In 14 random cases with no spin in the narrower cells, VASP's r²SCAN+rVV10 gave the saddles' heights over their two ends within 0.008 eV of this program's on average (1.0% of their mean size), and 0.04 eV at worst."], "outcome": "The top is a saddle that was converged on DFT's forces, with a negative curvature along its mode. DFT relaxations from its two sides gave the structures before and after it. Those could stop at 0.05 eV/Å, so either may be a shelf and no true minimum.", "top_above_the_reactants_eV": {"covered": {"rev-vdW-DF2": 0.19, "r²SCAN+rVV10": 0.19, "optB88-vdW": 0.28, "RPBE": 0.56, "range": "0.37 eV, 121% of their mean size (0.09 eV without RPBE)"}}, "top_above_the_free_molecule_eV": {"covered": {"rev-vdW-DF2": -0.33, "r²SCAN+rVV10": -0.3, "optB88-vdW": -0.35, "RPBE": 0.85, "range": "1.20 eV, 262% of their mean size (0.05 eV without RPBE)", "signs": "differ, but only by RPBE's"}}, "top_above_the_products_eV": {"covered": {"rev-vdW-DF2": 1.03, "r²SCAN+rVV10": 1.2, "optB88-vdW": 1.09, "RPBE": 1.35, "range": "0.32 eV, 27% of their mean size (0.17 eV without RPBE)"}}, "reaction_energy_eV": {"covered": {"rev-vdW-DF2": -0.84, "r²SCAN+rVV10": -1.01, "optB88-vdW": -0.81, "RPBE": -0.78, "range": "0.23 eV, 27% of their mean size (0.20 eV without RPBE)", "signs": "agree"}, "clean": {"rev-vdW-DF2": -1.34, "r²SCAN+rVV10": -1.53, "optB88-vdW": -1.34, "RPBE": -1.32}}, "rates": {"about": "By transition-state theory, at kT/h over the highest in free energy of the top and the two sides, with no tunnelling, diffusion or count of equivalent paths. Where two fragments meet, a constant is per site, and is to be multiplied by both coverages. The adsorbate's atoms vibrate harmonically on a rigid slab, with imaginary modes and those under 50 cm⁻¹ raised to that, which understates the entropy of what is loosely bound. They leave out the layer's own vibrations and the entropy of its arrangements.", "°C": [200, 300, 400], "forward": {"rev-vdW-DF2_zero_point_change_to_the_top_eV": -0.03, "rev-vdW-DF2_prefactor_over_the_top_at_300_°C_per_s": "3.8e+11", "log10_rate_constant_per_s": {"rev-vdW-DF2": [9.9, 10.2, 10.4], "r²SCAN+rVV10": [9.9, 10.2, 10.4], "optB88-vdW": [8.9, 9.4, 9.7], "RPBE": [5.9, 6.9, 7.6], "range": [4.0, 3.3, 2.8], "range_without_RPBE": [1.0, 0.8, 0.7]}}, "backward": {"rev-vdW-DF2_zero_point_change_to_the_top_eV": -0.03, "rev-vdW-DF2_prefactor_over_the_top_at_300_°C_per_s": "2.7e+12", "log10_rate_constant_per_s": {"rev-vdW-DF2": [1.8, 3.7, 5.0], "r²SCAN+rVV10": [0.0, 2.1, 3.7], "optB88-vdW": [1.1, 3.1, 4.5], "RPBE": [-1.6, 0.8, 2.6], "range": [3.4, 2.9, 2.4], "range_without_RPBE": [1.8, 1.6, 1.3]}}, "from_the_gas": {"about": "Of an ideal gas that is trapped at every collision, and then either leaves or takes this step, on 15 sites a nm².", "collisions_per_site_and_s_at_10_Pa": [8400.0, 7600.0, 7000.0], "log10_chance_per_collision": {"rev-vdW-DF2": [-1.4, -1.9, -2.2], "r²SCAN+rVV10": [-1.8, -2.2, -2.5], "optB88-vdW": [-1.2, -1.7, -2.1], "RPBE": [-14.0, -12.3, -11.1], "range": [12.8, 10.6, 9.0], "range_without_RPBE": [0.6, 0.5, 0.4]}}}, "in_rev-vdW-DF2": {"apart": {"Si3H8*": "no bond to the slab", "H*": "H to 1 Si", "SiH3SiHSiH3*": "Si to 1 Si"}, "along_the_path": {"before": {"eV_against_the_top_on_the_structures_mesh": -0.21, "parting_Si5–H6_Å": 1.5, "bonded": "no bond to the slab"}, "top": {"eV_against_the_top_on_the_structures_mesh": 0.0, "parting_Si5–H6_Å": 1.67, "bonded": "Si to 1 Ni; H to 1 Ni"}, "after": {"eV_against_the_top_on_the_structures_mesh": -0.35, "parting_Si5–H6_Å": 3.38, "bonded": "Si to 1 Ni; H to 1 Ni and 1 Si"}}, "at_the_top": {"bonds_to_the_slab_Å": {"Si5–Ni(s)": [2.62], "H6–Ni(s)": [1.58]}, "own_bonds_Å": {"Si1–H2": 1.49, "Si1–H3": 1.5, "Si1–H4": 1.5, "Si1–Si5": 2.36, "Si5–H6": 1.67, "Si5–H7": 1.51, "Si5–Si8": 2.35, "Si8–H9": 1.5, "Si8–H10": 1.49, "Si8–H11": 1.49}, "bader_charge_e": -0.05, "bader_charges_e": {"Si1": 1.96, "Si5": 0.93, "Si8": 2.03}, "work_function_eV": {"the_layer_alone": 4.85, "with_it": 4.63}, "wavenumbers_cm-1": "77i 47 57 61 105 111 118 163 172 311 380 407 418 486 497 528 649 688 812 836 886 894 902 905 1000 1573 2057 2097 2121 2127 2143 2144 2153", "structure_Å": "Si1 0.00 0.00 3.12; H2 -0.63 1.35 2.95; H3 0.00 -0.36 4.57; H4 -0.81 -1.02 2.38; Si5 2.26 -0.04 2.45; H6 2.47 1.13 1.28; H7 2.97 0.89 3.41; Si8 3.06 -2.18 3.01; H9 3.13 -2.16 4.51; H10 2.09 -3.23 2.58; H11 4.42 -2.48 2.46; Ni(s) 2.70 0.38 -0.09"}}, "notes": ["On the clean face's lowest proposed path DFT found no saddle, as it only falls towards the products, so there is no top to compare.", "Si3H8* is taken as it lands from the gas, with no full bond from its Si to the slab. A form with one may be much lower, and may be the one in which it lands on another face.", "In RPBE the reactant lies above the free molecule at this structure, so barriers and rates from that state mean little there."], "doubts": ["Some of these results are doubtful; see the notes after them."], "notes_on_the_results": {"doubts": ["In rev-vdW-DF2 3 of 5 starts of Si3H8* on the clean face didn't stay as they were. The lowest of those became SiH3SiH2SiH2* + H*, 0.87 eV below the given state, which may be short-lived."]}, "run_times": ["a search for a fragment's layers with the learned potential PET-MAD (111 atoms): 1,681 s on 16 vCPUs (AMD EPYC).", "anneals by molecular dynamics, and relaxations with a learned potential, and not DFT (93 atoms): 109 s on one shared H100.", "relaxations with a learned potential, and not DFT (93 atoms): 1 s on one shared H100.", "rev-vdW-DF2 relaxation of a slab in our DFT code, 3 runs (93 atoms): 56 to 84 s each on 16 vCPUs (AMD EPYC, Intel Xeon).", "rev-vdW-DF2 single point on a slab in our DFT code, with a search for lower electronic states, 4 runs (93 to 104 atoms): 30 to 416 s each on 16 vCPUs (AMD EPYC).", "a search for a fragment's poses with the learned potential PET-MAD (104 atoms): 778 s on 16 vCPUs (AMD EPYC).", "a search for a step's saddles with the learned potential PET-MAD (104 atoms): 1,944 s on 16 vCPUs (Intel Xeon).", "rev-vdW-DF2 search for a saddle and its ends in our DFT code, with the learned potential PET-MAD choosing the steps (104 atoms): 3,257 s on 16 vCPUs (Intel Xeon).", "r²SCAN+rVV10 single point on a slab in our DFT code, with a search for lower electronic states, 2 runs (93 to 104 atoms): 434 to 513 s each on 16 vCPUs (Intel Xeon).", "optB88-vdW single point on a slab in our DFT code, with a search for lower electronic states, 2 runs (93 to 104 atoms): 59 to 151 s each on 16 vCPUs (AMD EPYC, Intel Xeon).", "RPBE single point on a slab in our DFT code, with a search for lower electronic states, 2 runs (93 to 104 atoms): 44 to 46 s each on 16 vCPUs (AMD EPYC).", "rev-vdW-DF2 force constants of an adsorbate by finite differences in our DFT code, 2 runs (104 atoms): 399 to 578 s each on 16 vCPUs (AMD EPYC)."]}